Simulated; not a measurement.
{"formula": "Ba8As5Cl", "space_group": "I-4", "property": "relaxed structure and formation energy", "method": {"name": "r²SCAN+rVV10", "program": "dft"}, "notes": ["A learned potential took the relaxation's first steps, and DFT finished it. No distortion of lower symmetry was looked for, except any that an order of spins or orbitals brings, so the crystal may be unstable against one.", "The hull is built from a list of measured and predicted phases of these elements, in the same method. Most of those were relaxed by a learned potential and then loosely by DFT, which in a few left the potential's cell as it was.", "A label such as Ba1 counts that element's sites, in the structure's order.", "The formation energy is relative to bcc Ba, grey As and Cl₂ molecules.", "Our list of phases has no other structure of this formula, so none was compared.", "The gap in r²SCAN+rVV10 is typically 20 to 30% too narrow, by our tests."], "structure": {"cell": {"a": 9.909, "c": 9.901}, "sites": [["Ba", "8g", 0.0686, 0.3135, 0.9348], ["Ba", "8g", 0.0745, 0.1738, 0.3064], ["As", "2a", 0, 0, 0], ["As", "8g", 0.1292, 0.2465, 0.6229], ["Cl", "2c", 0, 0.5, 0.25]], "relaxed_in": "r²SCAN+rVV10", "before_relaxation": {"source": "a calculated one, made by putting other elements into a structure from the Materials Project or the Crystallography Open Database and relaxing it with the learned potential PET-OMat", "space_group": "I-4", "cell": {"a": 10.09, "c": 10.085}, "sites": [["Ba", "8g", 0.0646, 0.3085, 0.9299], ["Ba", "8g", 0.0714, 0.1776, 0.3107], ["As", "2a", 0, 0, 0], ["As", "8g", 0.1312, 0.2449, 0.6227], ["Cl", "2c", 0, 0.5, 0.25]]}}, "values": {"formation_energy_eV_per_atom": -1.583, "energy_above_hull_meV_per_atom": 0, "cohesive_energy_eV_per_atom": 4.04, "band_gap_eV": 1.34, "gap_is_direct": true, "least_direct_gap_eV": 1.34, "density_g_per_cm3": 5.15, "volume_Å3_per_atom": 34.72, "magnetic_order": "none", "dimensions_of_bonding": 3, "is_polar": false, "nearest_neighbours_Å": {"Ba–As": 3.22, "Ba–Cl": 3.36}, "neighbours": {"Ba1": "5 As at 3.22 to 3.67 Å and 1 Cl at 3.69 Å [BaAs₅Cl octahedron, uneven bonds, angles 78 to 108°]", "Ba2": "5 As at 3.26 to 3.57 Å and 1 Cl at 3.36 Å [BaAs₅Cl octahedron, angles 81 to 108°]", "As1": "8 Ba (4 at 3.24 and 4 at 3.57 Å)", "As2": "8 Ba at 3.22 to 3.67 Å", "Cl": "8 Ba (4 at 3.36 and 4 at 3.69 Å)"}, "shortest_distances_of_other_pairs_Å": {"Ba–Ba": 3.75}, "lowest_mixture_of_other_formulas": [{"formula": "Ba3As2", "space_group": "I-42d", "share_of_atoms": 0.714, "formation_energy_eV_per_atom": -1.353, "structure_is_by_analogy": true}, {"formula": "Ba2AsCl", "space_group": "R-3m", "share_of_atoms": 0.286, "formation_energy_eV_per_atom": -2.033, "structure_is_by_analogy": true}], "energy_above_that_mixture_meV_per_atom": -35}, "notes_on_the_results": {"notes": ["Through its 5 As and 1 Cl, each Ba shares faces with 5 Ba, edges with 6 Ba, and corners with 15 Ba (Ba–As/Cl–Ba 129 to 162°).", "The relaxed crystal is itself among the listed phases, one from Alexandria.", "No moments survive from a start with parallel spins.", "The band gap is direct, at Γ."], "on_the_method": {"known_error": "On compounds with a large volume per atom in our tests, it missed measured formation enthalpies by 0.06 eV per atom and volumes by 1.7% on average. Its competing phases and elements may have used any of our builds. Put on one zero, their energies agreed within 0.13 meV per atom in nine of ten, but about one magnetic run in fifty ended in another state."}}, "run_times": {"relaxation_and_ground_state": ["The learned potential PET-MAD, first guess at the structure, which DFT may not use (14 atoms): 10 s on 4 vCPUs (Intel Xeon).", "r²SCAN+rVV10 single point (14 atoms, 3×3×3 k-mesh, spin-polarised): 53 s on 4 vCPUs (Intel Xeon).", "r²SCAN+rVV10 single point (14 atoms, 96 k-points): 6 s on 16 vCPUs (AMD EPYC).", "r²SCAN+rVV10 relaxation (14 atoms, 3×3×3 k-mesh, 6 steps): 10 s on 16 vCPUs (AMD EPYC).", "r²SCAN+rVV10 single point with band energies (14 atoms, 3×3×3 k-mesh, bands at 34 k-points): 17 s on 16 vCPUs (Intel Xeon).", "r²SCAN+rVV10 single point with band energies (14 atoms, 3×3×3 k-mesh, bands at 3 k-points): 22 s on 4 vCPUs (Intel Xeon).", "Together these used 14 vCPU-minutes."]}}